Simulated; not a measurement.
{"formula": "Ir9In5B4", "space_group": "P-62m", "property": "Mössbauer parameters", "of": {"nucleus": "193Ir"}, "method": {"name": "r²SCAN", "program": "dft", "known_error": "These runs use's own PAW data, which differ from the ground state's."}, "notes": ["Spin–orbit coupling is left out, which can move the gradients at and beside Ir and In. In our tests it moved some heavy elements' by next to nothing, and Bi's in Bi₂Se₃ by over half."], "values": {"sites": {"Ir1": {"isomer_shift_mm_per_s": -0.61, "quadrupole_splitting_mm_per_s": 2.05, "Vzz_1e21_V_per_m2": 12.6, "asymmetry": 0.58, "Vzz_axis": "at right angles to c"}, "Ir2": {"isomer_shift_mm_per_s": -0.52, "quadrupole_splitting_mm_per_s": -2.96, "Vzz_1e21_V_per_m2": -18.3, "asymmetry": 0.54, "Vzz_axis": "at right angles to c"}}, "mean_isomer_shift_mm_per_s": -0.55}, "structure": {"cell": {"a": 5.596, "c": 10.321}, "sites": [["Ir", "3f", 0.4786, 0, 0], ["Ir", "6i", 0.4766, 0, 0.2754], ["In", "1a", 0, 0, 0], ["In", "2d", "1/3", "2/3", 0.5], ["In", "2e", 0, 0, 0.3446], ["B", "4h", "1/3", "2/3", 0.1467]], "relaxed_in": "r²SCAN", "starting_structure": "a calculated one from the Materials Project"}, "ground_state": {"method": "r²SCAN", "program": "dft", "energy_above_hull_meV_per_atom": 0, "magnetic_order": "none"}, "notes_on_the_results": {"notes": ["The parameters are for atoms at rest. Velocities are for the γ ray of 73 keV. The splitting has the sign of eQVzz, for the ground level's tabulated quadrupole moment Q of +751 mb (Stone, IAEA, INDC(NDS)-0833, 2021). A site's number counts its element's sites in the structure's order.", "By Löwdin's projections in the DFT code, Ir1's d orbitals hold 7.90 electrons, and dxy + dx²−y² − (dxz + dyz)/2 − dz² is −0.29, with z along the axis of Vzz; Ir2's d orbitals hold 8.00 electrons, and dxy + dx²−y² − (dxz + dyz)/2 − dz² is +0.21, with z along the axis of Vzz. These counts move charge from anions to cations, so they compare only between sites with like neighbours, and to about 0.03 electron. A positive imbalance makes Vzz more positive, but uneven p orbitals, which aren't counted, often outweigh it.", "The isomer shift is against Ir metal, from the density at the nucleus by a straight line that is fitted to the measured shifts of 7 sites. So few sites make the known error itself unsure, and five of them are complex ions, which we calculated in salts of our own choice."]}, "run_times": {"this_property": ["r²SCAN single point with electric field gradients (18 atoms, 1,008 k-points): 3.8 min on 4 vCPUs (Intel Xeon).", "r²SCAN single point with electric field gradients on a coarser k-mesh as a check (18 atoms, 405 k-points): 96 s on 4 vCPUs (Intel Xeon).", "r²SCAN single point (18 atoms, 405 k-points): 44 s on 4 vCPUs (AMD EPYC).", "Together these used 24 vCPU-minutes."]}}